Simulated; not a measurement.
{"formula": "CaRh2Bi2", "space_group": "P2_1/m", "property": "electric field gradients and quadrupole couplings", "method": {"name": "r²SCAN", "program": "dft", "known_error": "In our tests on 74 crystals, 83 quadrupole couplings of various elements lay typically 10% from the measured ones, and within 25% four times in five, though small ones can be far off."}, "notes": ["The gradients are for atoms at rest. Vzz is the tensor's principal value of largest size. A coupling is the size of eQVzz/h, for the isotope's tabulated quadrupole moment Q (Stone, IAEA, INDC(NDS)-0833, 2021, and for Bi arXiv:2503.19488). A site's number counts its element's sites in the structure's order. The gradients are calculated with harder PAW data than usual, which can change the gradients at elements other than Bi by about a tenth.", "Spin–orbit coupling is left out, which can move the gradients at and beside Bi. In our tests it moved some heavy elements' by next to nothing, and Bi's in Bi₂Se₃ by over half."], "caution": "Some of these results are doubtful; see the notes after them.", "structure": {"cell": {"a": 4.929, "b": 4.654, "c": 10.307, "beta": 96.6}, "sites": [["Ca", "2e", 0.2449, 0.25, 0.2638], ["Rh", "2e", 0.2131, 0.25, 0.873], ["Rh", "2e", 0.6734, 0.25, 0.4975], ["Bi", "2e", 0.2081, 0.25, 0.6159], ["Bi", "2e", 0.7429, 0.25, 0.99]], "relaxed_in": "r²SCAN", "starting_structure": "a calculated one from the Alexandria database"}, "values": {"sites": {"Ca": {"Vzz_1e21_V_per_m2": 2.26, "asymmetry": 0.98, "isotope": "43Ca", "quadrupole_coupling_size_MHz": 2.23, "highest_NQR_line_MHz": 0.428}, "Rh1": {"Vzz_1e21_V_per_m2": 2.15, "asymmetry": 0.38}, "Rh2": {"Vzz_1e21_V_per_m2": 4.14, "asymmetry": 0.92}, "Bi1": {"Vzz_1e21_V_per_m2": 22.7, "asymmetry": 0.28, "Vzz_axis": "towards a neighbouring Rh", "isotope": "209Bi", "quadrupole_coupling_size_MHz": 232, "highest_NQR_line_MHz": 38.4}, "Bi2": {"Vzz_1e21_V_per_m2": -29.7, "asymmetry": 0.31, "Vzz_axis": "at 59° to its shortest bond (to Rh)", "isotope": "209Bi", "quadrupole_coupling_size_MHz": 303, "highest_NQR_line_MHz": 50.2}}}, "ground_state": {"method": "r²SCAN", "program": "dft", "energy_above_hull_meV_per_atom": 103, "magnetic_order": "none"}, "notes_on_the_results": {"notes": ["By Löwdin's projections, Bi1's p orbital along the axis of Vzz holds 1.08 electrons, and the two across it 1.15 each on average; Bi2's p orbital along the axis of Vzz holds 1.26 electrons, and the two across it 1.03 each on average. These counts move charge from anions to cations, so they compare only between sites with like neighbours, and to about 0.03 electron. In our tests such counts followed large changes of a gradient, but not always those of about 10%.", "At Ca, Rh1 and Rh2, a coarser mesh of k-points may change the gradient by up to a quarter, or by 0.04 × 10²¹ V/m² where it is small.", "Where the asymmetry is near 1, Vzz's sign and axis say little."]}, "run_times": {"this_property": ["r²SCAN single point with electric field gradients, 2 runs (10 atoms, 800 eV cutoff): 83 s (770 k-points) and 3.0 min (1,716 k-points) on 16 vCPUs (Intel Xeon).", "r²SCAN single point (10 atoms, 384 k-points): 42 s on 16 vCPUs (Intel Xeon).", "Together these used 81 vCPU-minutes."]}}